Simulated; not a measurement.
{"formula": "Au2InSn3", "space_group": "Ibam", "property": "Mössbauer parameters", "of": {"nucleus": "119Sn"}, "method": {"name": "r²SCAN", "program": "dft", "known_error": "In our tests its isomer shifts missed 27 measured ones by 0.12 mm/s on average, and its splittings were typically a quarter off, and too large for tin(II)."}, "notes": ["The parameters are for atoms at rest. Velocities are for the γ ray of 23.87 keV. The splitting has the sign of eQVzz, for the excited level's tabulated quadrupole moment Q of −132 mb (Stone, IAEA, INDC(NDS)-0833, 2021). A site's number counts its element's sites in the structure's order.", "The isomer shift is against CaSnO₃ or SnO₂, from the density at the nucleus by a straight line that is fitted to the measured shifts of 27 sites. How well it ranks similar crystals hasn't been tested.", "Spin–orbit coupling is left out, which can move the gradients at and beside Au, In and Sn. In our tests it moved some heavy elements' by next to nothing, and Bi's in Bi₂Se₃ by over half.", "The remaining notes are on the crystal's structure and ground state.", "r²SCAN puts grey tin, the reference for Sn, about 0.1 eV per atom too far below white tin, the metal (against the real difference in Mehl et al., arXiv:2010.07168). So a metal's formation energy can be about 0.1 eV too high for each Sn atom, as our fit to measured intermetallics also finds, with a wide scatter. That changes its energy above the hull only where elemental Sn is a competing phase."], "values": {"sites": {"Sn1": {"isomer_shift_mm_per_s": 2.64, "quadrupole_splitting_mm_per_s": -0.16, "Vzz_1e21_V_per_m2": 1.84, "asymmetry": 0.67, "Vzz_axis": "along a"}, "Sn2": {"isomer_shift_mm_per_s": 2.63, "quadrupole_splitting_mm_per_s": 0.08, "Vzz_1e21_V_per_m2": -0.89, "asymmetry": 0.77, "Vzz_axis": "at 40° to its shortest bond (to Au)"}}, "mean_isomer_shift_mm_per_s": 2.64}, "structure": {"cell": {"a": 6.785, "b": 13.239, "c": 6.929}, "sites": [["Au", "8j", 0.2059, 0.3642, 0], ["In", "4c", 0, 0, 0], ["Sn", "4b", 0.5, 0, 0.25], ["Sn", "8g", 0, 0.2324, 0.25]], "relaxed_in": "r²SCAN", "starting_structure": "a calculated one from the Alexandria database"}, "ground_state": {"method": "r²SCAN", "program": "dft", "energy_above_hull_meV_per_atom": 107, "magnetic_order": "none"}, "notes_on_the_results": {"notes": ["At Sn1, a coarser mesh of k-points changes the quadrupole splitting by 0.01 mm/s.", "At Sn2, a coarser mesh of k-points changes the quadrupole splitting by 0.02 mm/s.", "By Löwdin's projections, Sn1's valence shell holds 1.71 s and 2.47 p electrons, of which the p orbital along the axis of Vzz holds 0.80 electrons, and the two across it 0.83 each on average; Sn2's valence shell holds 1.68 s and 2.50 p electrons, of which the p orbital along the axis of Vzz holds 0.83 electrons, and the two across it 0.83 each on average. These counts move charge from anions to cations, so they compare only between sites with like neighbours, and to about 0.03 electron. In our tests an imbalance of under 0.2 electron followed the gradient poorly. In a few test crystals an s electron was worth about +3.6 mm/s of shift, and a p electron −0.4."]}, "run_times": {"this_property": ["r²SCAN single point with electric field gradients, 2 runs (12 atoms): 12 s (600 k-points) and 17 s (300 k-points) on 16 vCPUs.", "r²SCAN single point (12 atoms, 300 k-points): 10 s on 16 vCPUs (AMD EPYC).", "Together these used 10 vCPU-minutes."]}}